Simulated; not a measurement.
{"formula": "YPt9Al2", "space_group": "P4/mmm", "property": "Bader charges", "method": {"name": "r²SCAN, with Bader's analysis of the density", "program": "our DFT code", "known_error": "In our tests on over 100 crystals, our DFT code's and VASP's mean charges of an element differed by 0.01 e in the median, and by about 0.3 e at most, in perchlorates, where our DFT code's match a calculation with all the electrons."}, "notes": ["Sites are numbered by element in the order of the structure's list, and are given only where an element's atoms differ by 0.05 e or more.", "A Bader charge is not an oxidation state: in a salt it's usually smaller, and in an alloy it also counts how the atoms share the space.", "Our own script averages the atoms' charges, and gives any maximum of the density on a bond between two like atoms of a non-metal or metalloid to those atoms.", "Electrons between the atoms, as in an electride, count as an atom's unless the density has a maximum there.", "The values leave out spin–orbit coupling."], "values": {"mean_charges_e": {"Y": 1.79, "Pt": -0.67, "Al": 2.14}, "charges_of_unlike_sites_e": {"Pt1": -0.67, "Pt2": -0.76, "Pt3": -0.59, "Pt4": -0.67}, "mean_basin_volumes_Å3": {"Y": 12.0, "Pt": 18.2, "Al": 5.3}}, "structure": {"cell": {"a": 3.975, "c": 11.813}, "sites": [["Y", "1a", 0, 0, 0], ["Pt", "1c", 0.5, 0.5, 0], ["Pt", "2e", 0, 0.5, 0.5], ["Pt", "2h", 0.5, 0.5, 0.3405], ["Pt", "4i", 0, 0.5, 0.1815], ["Al", "2g", 0, 0, 0.34]], "relaxed_in": "r²SCAN", "starting_structure": "a calculated one from the Alexandria database"}, "ground_state": {"method": "r²SCAN", "program": "our DFT code", "energy_above_hull_meV_per_atom": 23, "magnetic_order": "none"}, "run_times": {"this_property": ["Our DFT code, r²SCAN single point with Bader charges (12 atoms, 486 k-points): 46 s on 4 vCPUs (Intel Xeon)."]}}